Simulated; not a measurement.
{"fragment": "HCHO", "formula": "CH2O", "face": "Al₃Ti(110)", "about": "Part of a network of reactions for the thermal atomic layer deposition of Al3Ti on itself. The slab was cut from the crystal at rev-vdW-DF2's lattice (a = 3.833, c = 8.610 Å), and is 8.1 Å thick, with its lowest 57% of atoms held and Al outermost. In rev-vdW-DF2 it had the lowest surface energy of 23 endings of 9 low-index faces that aren't polar, each in its smallest cell, at chemical potentials midway between those of the film's equilibria with its two neighbouring solids. In rev-vdW-DF2's tests of this slab with Cl, CO and an adatom, a finer k-mesh than the energies' moved an energy of adsorption by up to 0.03 eV (1.9%), a wider cell (where the site was the same) by 0.007 eV (0.5%), and more held layers by 0.07 eV (4.5%), where the percentages are of those energies' mean size.", "method": "Plane-wave PAW DFT. rev-vdW-DF2 made the structures and vibrations, from starts that learned potentials proposed, and r²SCAN+rVV10, optB88-vdW and RPBE are single points on those structures. optB88-vdW is close kin to rev-vdW-DF2, so their agreement shows little, and RPBE has no dispersion, so it binds large fragments too weakly. A star marks what is adsorbed. Each fragment is alone in its cell on a clean face, where a film that grows is crowded and rough. Energies are electronic, with no zero-point energy unless they say so. The slab is Al66Ti18, with its lowest 48 atoms held, in a cell of 1.40 nm² by 25 Å, with a dipole correction. Its k-mesh is 2×2 shifted for structures and 3×3 shifted for energies, which are extrapolated from a Gaussian smearing of 0.2 eV. Each energy had a search for lower electronic states. rev-vdW-DF2's also tested for a magnet, and the other methods have spin only where it found one. Free molecules and solids were relaxed in rev-vdW-DF2 too, in cells and meshes of their own, and each method has one cutoff for them and the slab. Atoms count as bonded within 1.22 times the sum of their covalent radii plus 0.1 Å, and hollows of different stacking aren't told apart. Wavenumbers are with the slab held still, so by the reduced mass the stretch of a bond to one of its atoms is too low, by up to about half where that atom is much the lighter.", "search": "The learned potential PET-MAD relaxed 40 starts, which were made by docking it at random sites. It then tried 16 changes to the lowest. Another learned potential relaxed 96 more starts. DFT relaxed 5 of the proposed structures.", "known_errors": ["Against 9 binding energies of H, O and small molecules on Ru, Rh and Ir, derived from measurements, the mean absolute error was 0.33 eV (29% of the mean size) in rev-vdW-DF2, 0.49 (43%) in r²SCAN+rVV10, 0.33 (29%) in optB88-vdW and 0.29 (25%) in RPBE. In rev-vdW-DF2, all of them were too strong. RPBE's error is mostly that of NH₃ and two alkanes, which it binds too weakly or not at all. In rev-vdW-DF2, 7 differences between them of over 0.2 eV (0.61 on average) were 25% off, and 100% had the right sign. So rev-vdW-DF2 missed our pass mark (0.2 eV and 25%, with differences under 50% off and 85% right in sign). Trends between faces are barely tested. No measured case had a halogen, a precursor or a large ligand, or was on Mo or a compound.", "A random 75 early fragments were searched again, about three times as hard and from another seed. In rev-vdW-DF2 that found a state over 0.1 eV lower (3% of a mean formation energy) in 6 of them, by at most 0.8 eV. The larger ones among them had had about 50 to 65 starts on PET-MAD, where later ones have 112."], "adsorption_energy_eV": {"reaction": "HCHO(g) → HCHO*", "rev-vdW-DF2": -1.6, "r²SCAN+rVV10": -1.69, "optB88-vdW": -1.7, "RPBE": -0.82, "range": "0.88 eV, 61% of their mean size (0.10 eV without RPBE)", "signs": "agree"}, "formation_energy_eV": {"reaction": "CH4(g) + H2O(g) → HCHO* + 2 H2(g)", "rev-vdW-DF2": 0.74, "r²SCAN+rVV10": 0.92, "optB88-vdW": 0.56, "RPBE": 1.55, "range": "0.99 eV, 105% of their mean size (0.36 eV without RPBE)", "signs": "agree"}, "desorption": {"about": "Whole, by detailed balance with an ideal gas, assuming that every collision sticks with no barrier, on 15 sites a nm². It may react sooner. The adsorbate's atoms vibrate harmonically on a rigid slab, with imaginary modes and those under 50 cm⁻¹ raised to that, which understates the entropy of what is loosely bound.", "°C": [200, 300, 400], "rev-vdW-DF2_zero_point_change_on_adsorbing_eV": 0.09, "free_energy_of_adsorption_at_10_Pa_eV": {"rev-vdW-DF2": [-0.28, -0.02, 0.24], "r²SCAN+rVV10": [-0.38, -0.12, 0.14], "optB88-vdW": [-0.38, -0.12, 0.14], "RPBE": [0.5, 0.76, 1.02]}, "log10_rate_constant_per_s": {"rev-vdW-DF2": [1.2, 4.0, 5.9], "r²SCAN+rVV10": [0.2, 3.1, 5.2], "optB88-vdW": [0.1, 3.1, 5.1], "RPBE": [9.5, 10.8, 11.7], "range": [9.4, 7.7, 6.6], "range_without_RPBE": [1.1, 0.9, 0.8]}}, "in_rev-vdW-DF2": {"bonded": "C to 1 Al; O to 1 Al and 1 Ti", "bonds_to_the_slab_Å": {"C1–Al(s)": [1.99], "O4–Al(s)": [1.81], "O4–Ti(s)": [2.15]}, "own_bonds_Å": {"C1–H2": 1.1, "C1–H3": 1.1, "C1–O4": 1.47}, "bader_charge_e": "not given, as its basins were doubtful", "work_function_eV": {"clean": 4.3, "with_it": 4.19}, "d_band_centre_of_the_bonded_atoms_when_clean_eV": 1.23, "largest_move_of_a_slab_atom_Å": 0.49, "wavenumbers_cm-1": "164 190 261 448 498 611 863 1154 1159 1402 2909 2966", "poses_and_their_eV_above_it_on_the_structures_mesh": [["C to 1 Al; O to 1 Al and 1 Ti", 0.0], ["C to 1 Ti; O to 2 Al and 1 Ti", 0.15], ["C to 2 Al and 1 Ti; O to 2 Al", 0.18], ["C to 2 Al and 1 Ti; H to 1 Ti; O to 1 Al", 0.23], ["C to 1 Al; O to 1 Al", 0.3]], "structure_Å": "C1 0.00 0.00 1.64; H2 0.48 0.53 2.49; H3 -0.53 -0.88 2.04; O4 1.05 -0.48 0.73; Al(s) -1.02 1.00 0.26; Ti(s) 0.66 -1.44 -1.15; Al(s) 2.14 0.75 -0.01"}, "run_times": ["a search for a fragment's poses with the learned potential PET-MAD (88 atoms): 158 s on 16 vCPUs (AMD EPYC).", "relaxations with a learned potential, and not DFT (88 atoms): 16 s on one shared H100.", "rev-vdW-DF2 relaxation of a slab, 6 runs (84 to 88 atoms): 22 to 87 s each on 16 vCPUs (AMD EPYC, Intel Xeon).", "rev-vdW-DF2 single point on a slab, with a search for lower electronic states, 3 runs (84 to 88 atoms): 16 to 445 s each on 16 vCPUs (AMD EPYC, Intel Xeon).", "r²SCAN+rVV10 single point on a slab, with a search for lower electronic states, 2 runs (84 to 88 atoms): 87 to 625 s each on 16 vCPUs (AMD EPYC, Intel Xeon).", "optB88-vdW single point on a slab, with a search for lower electronic states, 2 runs (84 to 88 atoms): 23 to 47 s each on 16 vCPUs (AMD EPYC).", "RPBE single point on a slab, with a search for lower electronic states, 2 runs (84 to 88 atoms): 21 to 78 s each on 16 vCPUs (AMD EPYC, Intel Xeon).", "rev-vdW-DF2 force constants of an adsorbate by finite differences in the DFT code (88 atoms): 358 s on 16 vCPUs (AMD EPYC)."]}